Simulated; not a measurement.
{"material": "amorphous Ni₅₀W₃₀B₂₀", "nominal_atomic_percent": {"B": 20.0, "Ni": 50.0, "W": 30.0}, "how_its_cells_were_made": "The learned potential PET-MAD-S 1.6 cooled 6 melts of about 100 atoms (starting temperature 4000 to 4500 K) at 110 to 120 K/ps, with its pressure corrected to DFT's, to 45% of their starting temperature, and then to 300 K in a few ps. VASP, in r²SCAN at one k-point, without spin, then relaxed each glass's atoms and volume at 0 K. So fast a quench leaves more disorder than a real glass has, and the composition may really crystallise or unmix.", "cell": "Number 3 of 6. One cell's values scatter about the glass's.", "atoms_in_the_cell": {"B": 20, "Ni": 50, "W": 30}, "structure": {"method": "A learned potential's quench, relaxed in r²SCAN by VASP.", "cubic_cell_side_angstrom": 10.377, "positions_angstrom": {"B": [[3.1, 8.04, 9.98], [0.82, 5.13, 8.24], [8.04, 5.52, 6.95], [0.26, 4.02, 2.99], [8.11, 9.23, 7.32], [4.09, 5.49, 6.96], [5.5, 5.26, 3.93], [8.76, 5.75, 4.87], [7.19, 3.98, 9.39], [1.83, 5.15, 9.67], [5.9, 8.3, 5.0], [2.71, 9.8, 0.19], [5.0, 1.94, 5.23], [9.38, 8.6, 6.35], [2.58, 6.08, 2.83], [2.18, 1.62, 7.83], [9.28, 7.62, 1.94], [7.97, 2.64, 2.01], [9.5, 2.6, 7.7], [1.86, 2.41, 0.78]], "Ni": [[6.99, 4.73, 5.21], [10.19, 10.16, 5.27], [5.91, 8.7, 7.02], [5.49, 0.03, 5.28], [4.55, 9.48, 9.36], [8.48, 4.37, 0.67], [7.66, 7.27, 6.05], [6.0, 5.21, 0.03], [9.07, 4.71, 8.57], [8.15, 7.07, 8.53], [6.95, 2.02, 4.98], [1.97, 7.19, 4.39], [1.22, 8.45, 6.33], [4.34, 10.3, 1.31], [9.21, 5.63, 2.65], [2.04, 5.94, 6.64], [1.63, 9.64, 4.02], [8.74, 0.54, 8.57], [2.01, 0.75, 1.86], [9.13, 4.12, 6.18], [7.24, 9.26, 9.04], [5.23, 3.23, 8.9], [7.95, 9.11, 2.55], [10.03, 8.78, 8.3], [6.95, 0.57, 7.05], [2.21, 0.52, 6.02], [6.41, 9.39, 0.8], [9.07, 8.8, 0.21], [0.36, 0.93, 7.5], [5.09, 3.23, 3.73], [5.33, 6.51, 5.69], [1.6, 7.01, 8.75], [5.81, 7.47, 9.23], [4.05, 2.21, 1.73], [3.11, 2.64, 5.31], [0.77, 4.61, 1.11], [5.43, 9.09, 3.17], [9.07, 1.71, 5.92], [3.91, 5.8, 9.3], [6.18, 1.02, 9.35], [0.79, 7.07, 2.24], [8.7, 0.96, 3.44], [8.63, 2.56, 9.59], [2.52, 6.37, 0.77], [6.96, 4.47, 2.6], [1.12, 8.48, 0.21], [0.53, 5.16, 4.59], [5.04, 3.67, 6.36], [3.11, 3.86, 0.19], [4.34, 7.03, 3.61]], "W": [[7.53, 6.84, 0.8], [10.06, 6.49, 6.87], [0.81, 1.75, 4.13], [7.26, 2.95, 7.4], [0.76, 3.1, 9.3], [3.64, 8.83, 5.37], [6.14, 2.79, 0.79], [4.96, 7.49, 1.15], [6.26, 0.97, 2.75], [3.63, 0.74, 3.76], [0.52, 0.51, 10.07], [0.96, 3.24, 6.37], [7.05, 6.92, 3.51], [9.73, 7.73, 4.29], [3.79, 7.61, 7.63], [7.79, 9.63, 5.02], [2.98, 3.76, 7.88], [10.17, 2.33, 1.64], [3.34, 5.05, 4.83], [2.82, 8.54, 2.21], [2.4, 3.46, 2.91], [2.21, 9.64, 8.32], [3.38, 1.47, 9.78], [6.13, 5.5, 7.9], [8.8, 3.41, 3.93], [4.41, 5.0, 1.96], [10.31, 9.72, 2.26], [4.43, 1.25, 7.32], [10.03, 6.39, 10.24], [8.16, 0.72, 0.78]]}}, "density": {"method": "The volume that VASP's r²SCAN gave after the learned potential's quench.", "known_error": "Against 31 measured amorphous metals it was 3% high on average, and its root-mean-square error in a change was 9%.", "g_per_cm3": 12.9}, "resistivity": {"method": "Calculated by the Kubo–Greenwood formula, in r²SCAN without spin, by our plane-wave PAW DFT code, at 500 eV on a shifted 3×3×3 mesh. The formula's delta function is broadened to a half-width of 0.1 eV at 1/e of its height. The conductivity is averaged over the axes. The structure is VASP's relaxed one, with no thermal motion, so the temperature enters only by the Fermi function. Spin–orbit coupling, localisation beyond the cell, and a real sample's impurities, voids and surfaces are left out.", "known_error": "It narrowly missed our bar on 93 measured amorphous metals with under 40% of Mn, Fe and Co. It was about 10% low on average, and the root-mean-square error of the logarithm was 26% (32% among films), against 53% for one constant. By a split made afterwards, the 71 that are based on transition metals give 21% against 28%, with 83% of clearly different pairs in the right order, where our bar is 85%. All ten that measure over 300 µΩ cm came out at 0.4 to 0.7 of that. Only one of the 93 held nitrogen, and none was a boride or phosphide of an early transition metal.", "at_300_k_microohm_cm": 162.0, "at_other_broadenings_microohm_cm": {"0.05 eV": 168.0, "0.2 eV": 153.0, "0.4 eV": 152.0}, "notes_on_the_results": {"cautions": ["Among the checked alloys that were calculated at 100 to 200 µΩ cm, one constant did as well as this method (22%), so a small difference from another such alloy may not be real."]}}, "density_of_states": {"method": "Our sums over the same levels, in r²SCAN without spin, by our plane-wave PAW DFT code, each broadened by exp(−x²/s²) with s = 0.15 eV, and counting both spins.", "known_error": "It wasn't checked against measurements. A measured Sommerfeld coefficient is larger than the bare one, by the electrons' coupling to vibrations and spins.", "at_the_fermi_level_per_ev_and_atom": 0.64}, "run_times": ["r²SCAN ground state and Kubo–Greenwood sums in our DFT code (100 atoms): 140 s on 16 vCPUs (AMD EPYC)."]}